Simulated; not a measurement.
{"formula": "TiPt9Ga2", "space_group": "P4/mmm", "property": "orbital make-up of the electronic states", "method": {"name": "r²SCAN, with Löwdin's projections of the states", "program": "our DFT code", "known_error": "In our tests on 61 crystals, our DFT code and VASP agreed within 0.05 eV on a centre and 1 point on a share nine times in ten, but another choice of orbitals often changes a share by 10 to 60% of itself, and typically moves a centre by 0.1 eV, or by 0.3 for an early metal's d and 0.7 for a metal's p."}, "notes": ["Our DFT code projects the states on free atoms' orbitals, made orthogonal by Löwdin's method, and our own script averages over energy, so counts and shares are approximate.", "A shell's centre is the mean energy of the middle 80% of its filled states, over all its element's atoms, and its marks are the means around their 10% and 90% points. Its count includes its share of the bonds, so a formally empty shell has one too.", "Energies are from the Fermi level, and states are counted down to −12 eV, or −17 for Ti 3d, Ga 4s and Ga 4p. A shell may have gaps between its marks, so its centre is a mean and needn't be a level. Weight in a distant band can pull a mark far out, and the centre too.", "Densities of states are of both spins, and are converged to about 5%, except beside narrow peaks and in dips. Those at the Fermi level are averaged over about 0.1 eV, so beside a steep edge they take in its tail.", "The rest of the states lies in shells that aren't named, such as most elements' outer s, or in no orbital, as between the atoms. Most metals' empty p shells aren't projected on, so their neighbours' counts and shares take in part of that weight.", "These states are calculated without spin–orbit coupling, which would split Pt 5d."], "structure": {"cell": {"a": 3.914, "c": 11.726}, "sites": [["Ti", "1a", 0, 0, 0], ["Pt", "1c", 0.5, 0.5, 0], ["Pt", "2e", 0, 0.5, 0.5], ["Pt", "2h", 0.5, 0.5, 0.3321], ["Pt", "4i", 0, 0.5, 0.1636], ["Ga", "2g", 0, 0, 0.3373]], "relaxed_in": "r²SCAN", "starting_structure": "a calculated one from the Alexandria database"}, "values": {"filled_shells": {"Ti 3d": {"electrons_per_atom": 2.7, "centre_eV": -3.14, "lower_mark_eV": -6.2, "upper_mark_eV": -0.8}, "Pt 5d": {"electrons_per_atom": 8.9, "centre_eV": -3.62, "lower_mark_eV": -6.1, "upper_mark_eV": -1.2}, "Ga 4s": {"electrons_per_atom": 1.3, "centre_eV": -6.92, "lower_mark_eV": -9.8, "upper_mark_eV": -1.0}, "Ga 4p": {"electrons_per_atom": 2.1, "centre_eV": -5.0, "lower_mark_eV": -7.9, "upper_mark_eV": -1.7}}, "states_at_the_fermi_level_per_eV_per_atom": 0.58, "mean_states_per_eV_per_atom_in_ranges_from_the_fermi_level": {"−1.5 to 0 eV": 0.75, "−0.3 to 0 eV": 0.67, "0 to 0.3 eV": 0.43, "0 to 1.5 eV": 0.51}, "shares_at_the_fermi_level_percent": {"Pt 5d": 88, "Ga 4p": 3, "Ti 3d": 3, "Ga 4s": 1, "the rest": 5}, "states_at_the_fermi_level_per_eV_per_atom_of_its_element": {"Ti 3d": 0.2, "Pt 5d": 0.68, "Ga 4s": 0.045, "Ga 4p": 0.1}}, "ground_state": {"method": "r²SCAN", "program": "our DFT code", "energy_above_hull_meV_per_atom": 1, "magnetic_order": "none"}, "notes_on_the_results": {"notes": ["Within 1.5 eV of the Fermi level the density of states, per eV and atom and averaged over about 0.1 eV, is highest (1.29) at the upper end of that range. Within 1.5 eV of the Fermi level it is lowest (0.097) at +0.65 eV."]}, "run_times": {"this_property": ["Our DFT code, r²SCAN single point with density of states (12 atoms, 243 k-points, 1,734-point k-mesh for the density of states): 22 s on 16 vCPUs (AMD EPYC)."]}}